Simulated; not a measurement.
{"formula": "Cs2NaIrF6", "space_group": "Fm-3m", "property": "electric field gradients and quadrupole couplings", "method": {"name": "r²SCAN", "program": "dft", "known_error": "In our tests on 74 crystals, 83 quadrupole couplings of various elements lay typically 10% from the measured ones, and within 25% four times in five, though small ones can be far off."}, "notes": ["The gradients are for atoms at rest. Vzz is the tensor's principal value of largest size.", "Spin–orbit coupling is left out, which can move the gradients at and beside Ir. In our tests it moved some heavy elements' by next to nothing, and Bi's in Bi₂Se₃ by over half.", "The remaining notes are on the crystal's structure and ground state.", "In our tests on compounds of Rh, Ir, Pd, Pt or Au with oxygen or a halogen, the gap in r²SCAN was typically 30 to 50% narrower than HSE06's, which may itself be too wide.", "With spin–orbit coupling a gap in r²SCAN is usually too narrow, so it needn't be nearer the real one than the gap without."], "values": {"sites": {"Cs": {"Vzz_1e21_V_per_m2": 0.0}, "Na": {"Vzz_1e21_V_per_m2": 0.0}, "Ir": {"Vzz_1e21_V_per_m2": 0.0}, "F": {"Vzz_1e21_V_per_m2": 15.6, "asymmetry": 0.0, "Vzz_axis": "along ⟨100⟩ (towards a neighbouring Ir)"}}}, "structure": {"cell": {"a": 8.751}, "sites": [["Cs", "8c", 0.25, 0.25, 0.25], ["Na", "4a", 0, 0, 0], ["Ir", "4b", 0.5, 0.5, 0.5], ["F", "24e", 0.268, 0, 0]], "relaxed_in": "r²SCAN", "starting_structure": "a calculated one from the Materials Project"}, "ground_state": {"method": "r²SCAN", "program": "dft", "energy_above_hull_meV_per_atom": 0, "magnetic_order": "none"}, "notes_on_the_results": {"notes": ["Among the atoms of F, Vzz lies along 3 different directions.", "By Löwdin's projections, F's p orbital along the axis of Vzz holds 1.74 electrons, and the two across it 1.93 each on average. These counts move charge from anions to cations, so they compare only between sites with like neighbours, and to about 0.03 electron. In our tests an imbalance of under 0.2 electron followed the gradient poorly."]}, "run_times": {"this_property": ["r²SCAN single point with electric field gradients (10 atoms, 6×6×6 k-mesh): 4 s on 4 vCPUs (AMD EPYC).", "r²SCAN single point (10 atoms, 6×6×6 k-mesh): 5 s on 4 vCPUs (AMD EPYC).", "Together these used 36 vCPU-seconds."]}}